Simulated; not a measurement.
{"formula": "Cs3BiF", "space_group": "P2_1/c", "property": "relaxed structure and formation energy", "method": {"name": "r²SCAN+rVV10", "program": "dft"}, "notes": ["A learned potential took the relaxation's first steps, and DFT finished it. No distortion of lower symmetry was looked for, except any that an order of spins or orbitals brings, so the crystal may be unstable against one.", "The values with spin–orbit coupling rest on a further run, with no atom moved. All the others leave it out.", "The hull is built from a list of measured and predicted phases of these elements, in the same method. Most of those were relaxed by a learned potential and then loosely by DFT, which in a few left the potential's cell as it was.", "Without spin–orbit coupling, which lowers free atoms of Tl, Pb, Bi and Po, the cohesive energy is too high.", "A label such as Cs1 counts that element's sites, in the structure's order.", "The formation energy is relative to bcc Cs, rhombohedral Bi and F₂ molecules.", "Our list of phases has no other structure of this formula, so none was compared.", "Its two gaps alone don't show whether spin–orbit coupling has inverted the bands.", "Without spin–orbit coupling, the gap in r²SCAN+rVV10 of a compound of Pb, Bi or Po can be far wider than the real one, as it is in PbTe and Bi₂Te₃.", "With spin–orbit coupling a gap in r²SCAN+rVV10 is usually too narrow, unless the bands are inverted, so it needn't be nearer the real one than the gap without."], "caution": "Some of these results are doubtful; see the notes after them.", "values": {"formation_energy_eV_per_atom": -1.443, "energy_above_hull_meV_per_atom": 61, "cohesive_energy_eV_per_atom": 2.6, "band_gap_eV": 0.66, "gap_is_direct": false, "least_direct_gap_eV": 0.75, "density_g_per_cm3": 5.01, "volume_Å3_per_atom": 41.54, "magnetic_order": "none", "formation_energy_with_spin_orbit_eV_per_atom": -1.443, "band_gap_with_spin_orbit_eV": 0.41, "least_direct_gap_with_spin_orbit_eV": 0.5, "dimensions_of_bonding": 3, "is_polar": false, "nearest_neighbours_Å": {"Cs–F": 2.84, "Bi–Bi": 3.1}, "neighbours": {"Cs1": "2 F at 2.87 and 2.90 Å (82° apart) and 2 Bi at 3.88 and 4.01 Å [1 more F at 4.21 Å]", "Cs2": "2 F at 2.84 and 3.03 Å (90° apart), 1 Cs at 3.79 Å and 1 Bi at 3.95 Å [2 more Bi at 4.25 to 4.28 Å]", "Cs3": "1 F at 2.89 Å, 4 Cs at 3.79 to 4.10 Å and 4 Bi at 3.81 to 4.04 Å", "Bi": "1 Bi at 3.10 Å and 7 Cs at 3.81 to 4.04 Å [2 more Cs at 4.25 to 4.28 Å]", "F": "5 Cs at 2.84 to 3.03 Å [FCs₅ square pyramid]"}, "lowest_mixture_of_other_formulas": [{"formula": "Cs2Bi", "space_group": "Pnma", "share_of_atoms": 0.6, "formation_energy_eV_per_atom": -0.561, "structure_is_by_analogy": true}, {"formula": "CsF", "space_group": "Fm-3m", "share_of_atoms": 0.4, "formation_energy_eV_per_atom": -2.919, "structure_is_from": "the Materials Project"}], "energy_above_that_mixture_meV_per_atom": 61}, "structure": {"cell": {"a": 10.153, "b": 7.323, "c": 13.08, "beta": 121.33}, "sites": [["Cs", "4e", 0.0928, 0.0679, 0.388], ["Cs", "4e", 0.2268, 0.5589, 0.5551], ["Cs", "4e", 0.3408, 0.1338, 0.7794], ["Bi", "4e", 0.4511, 0.6506, 0.9036], ["F", "4e", 0.051, 0.2363, 0.5696]], "relaxed_in": "r²SCAN+rVV10", "before_relaxation": {"source": "a calculated one from the Alexandria database", "space_group": "P2_1/c", "cell": {"a": 10.505, "b": 7.611, "c": 13.379, "beta": 121.16}, "sites": [["Cs", "4e", 0.1049, 0.0499, 0.3978], ["Cs", "4e", 0.2216, 0.5547, 0.559], ["Cs", "4e", 0.3451, 0.1341, 0.7822], ["Bi", "4e", 0.4541, 0.6504, 0.9056], ["F", "4e", 0.0529, 0.2379, 0.5669]]}}, "notes_on_the_results": {"notes": ["With a gap as narrow as this crystal's, r²SCAN+rVV10 can put the wrong valley lowest, as it does in Ge.", "The relaxed crystal is itself among the listed phases, one from Alexandria.", "No moments survive from a start with parallel spins.", "The band gap is indirect, from the zone-boundary point k = (0, 0.5, 0.5) to a point near k = (0.05, 0, −0.25). The least direct gap lies at a point near k = (0.03, 0, −0.12). Here k is in the reciprocal axes of the conventional cell."], "on_the_method": {"known_error": "On compounds with a large volume per atom in our tests, it missed measured formation enthalpies by 0.06 eV per atom and volumes by 1.7% on average. Its competing phases and elements may have used any of our builds. Put on one zero, their energies agreed within 0.13 meV per atom in nine of ten, but about one magnetic run in fifty ended in another state."}}, "run_times": {"relaxation_and_ground_state": ["The learned potential PET-MAD, first guess at the structure, which DFT may not use (20 atoms): 16 s on 4 vCPUs (Intel Xeon).", "r²SCAN+rVV10 single point (20 atoms, 12 k-points, spin-polarised): 11 s on 16 vCPUs (Intel Xeon).", "r²SCAN+rVV10 single point (20 atoms, 18 k-points): 18 s on 4 vCPUs (Intel Xeon).", "r²SCAN+rVV10 relaxation, 2 runs (20 atoms): 28 s (54 k-points, 2 steps) and 33 s (24 k-points, 7 steps) on 16 vCPUs (Intel Xeon).", "r²SCAN+rVV10 single point with band energies, 4 runs (20 atoms, 36 k-points): from 11 s (bands at 10 k-points) to 41 s (bands at 71 k-points) on 16 vCPUs (Intel Xeon), summing to 1.7 min.", "r²SCAN+rVV10+SOC single point with band energies, 2 runs (20 atoms, 18 k-points): 38 s (bands at 15 k-points) and 54 s (with a search for the band edges over many further k-points) on 16 vCPUs (Intel Xeon).", "Together these used 73 vCPU-minutes."]}}